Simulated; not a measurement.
{"formula": "Ba3CeV2O9", "space_group": "C2", "property": "effective masses", "method": {"name": "r²SCAN+U without spin–orbit coupling or phonons, as the bare bands' conductivity masses, averaged over each edge's carriers at 300 K", "program": "The DFT code and BoltzTraP2 26.3.1"}, "notes": ["A carrier's mass is the harmonic mean over directions.", "The distance to the next band is the least at one k-point, among the states within 0.1 eV of the edge.", "The moments are held in their order, which a real crystal may have lost at 300 K. Another order, even of nearly the same energy, can halve or double a heavy mass.", "Values are capped at 50 mₑ. A heavier mass is only rough, and the interpolation's noise can make it far too light.", "These masses can depend strongly on the U, and with the same U two codes differed by a quarter in one of our tests. Real carriers in such a crystal may hop as small polarons, which are left out.", "The remaining notes are on the crystal's structure and ground state.", "r²SCAN+U can choose the wrong magnetic order, or give one to a crystal that really has none.", "A U can give moments to a compound with one d electron that really has none, as it does the metal SrVO₃, and VO₂, whose ions really pair.", "With a U, an order of the d orbitals can distort a crystal far more than it really does."], "caution": "Some of these results are doubtful; see the notes after them.", "structure": {"cell": {"a": 10.103, "b": 5.814, "c": 7.188, "beta": 90.1}, "sites": [["Ba", "2a", 0, 0, 0], ["Ba", "4c", 0.167, 0.4999, 0.319], ["Ce", "2b", 0, 0.0021, 0.5], ["V", "4c", 0.1624, 0.5086, 0.8396], ["O", "2a", 0, 0.4904, 0], ["O", "4c", 0.0853, 0.7297, 0.683], ["O", "4c", 0.0939, 0.2614, 0.6921], ["O", "4c", 0.1765, 0.9988, 0.3233], ["O", "4c", 0.245, 0.7089, 0.9923]], "relaxed_in": "r²SCAN+U (U = 1 eV on Ce and 1 eV on V)", "starting_structure": "a calculated one from the Alexandria database"}, "values": {"electron_mass_mₑ": 11, "electron_masses_by_direction_mₑ": {"along b": 3.9, "at 23° from c": "over 50", "at 12° from [101]": "over 50"}, "electron_density_of_states_mass_mₑ": 12, "effective_density_of_conduction_states_at_300_K_per_cm3": 9.8e+20, "distance_to_the_next_conduction_band_of_its_spin_eV": 0.0, "hole_mass_mₑ": 15, "hole_masses_by_direction_mₑ": {"at 7° from [10−1]": 8.4, "along b": 20, "at 12° from [101]": 36}, "hole_density_of_states_mass_mₑ": 12, "effective_density_of_valence_states_at_300_K_per_cm3": 1.1e+21, "distance_to_the_next_valence_band_of_its_spin_eV": 0.0}, "ground_state": {"method": "r²SCAN+U", "program": "dft", "energy_above_hull_meV_per_atom": 70, "magnetic_order": "antiferromagnetic"}, "notes_on_the_results": {"notes": ["Electrons: 3.86 mₑ along b, 120 at 23° from c and 390 at 12° from [101], with a harmonic mean of 11.1. Their density-of-states mass, with all bands and valleys, is 11.5 mₑ. At the edge's own wavevector, the next band of its spin lies 0.08 eV higher. Among the states within 0.1 eV of the edge, that vertical distance falls to zero.", "The gap of these bands, 1.24 eV, is well under HSE06's, 2.74, but HSE06 can overstate the gaps of such compounds, so either may be the nearer.", "The conduction band may be cerium's 4f, which r²SCAN misplaces.", "The magnetic cell is twice as large as the crystal's primitive cell. That folds the bands, so the next band can be the same one, brought from another wavevector.", "The remaining notes are on the crystal's structure and ground state.", "The crystal's relaxation began in space group P-3m1 with 15 atoms in the primitive cell, and didn't keep that symmetry."], "on_the_method": {"known_error": "We have no test on magnets or on bands as narrow as its electrons' and holes', whose masses depend strongly on the functional and the U, and whose real carriers often hop as small polarons."}}, "run_times": {"this_property": ["r²SCAN+U single point with band energies, 6 runs (30 atoms, 120 k-points, spin-polarised): from 94 s (bands at 1 k-point) to 13 min (bands at 320 k-points) on 16 vCPUs (Intel Xeon), summing to 39 min.", "BoltzTraP2, band interpolation and Boltzmann transport (30 atoms, 28 bands, 245 irreducible k-points): 6 s on 4 vCPUs (AMD EPYC).", "Together these used 11 vCPU-hours."]}}